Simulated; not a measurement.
{"formula": "LaTi2Ga4", "space_group": "I4/mmm", "property": "Bader charges", "method": {"name": "r²SCAN, with Bader's analysis of the density", "program": "our DFT code", "known_error": "In our tests on over 100 crystals, our DFT code's and VASP's mean charges of an element differed by 0.01 e in the median, and by about 0.3 e at most, in perchlorates, where our DFT code's match a calculation with all the electrons."}, "notes": ["A Bader charge is not an oxidation state: in a salt it's usually smaller, and in an alloy it also counts how the atoms share the space.", "Our own script averages the atoms' charges, and gives any maximum of the density on a bond between two like atoms of a non-metal or metalloid to those atoms.", "Electrons between the atoms, as in an electride, count as an atom's unless the density has a maximum there.", "The remaining notes are on the crystal's structure and ground state.", "r²SCAN can give a metal moments that are too large, or that the real one lacks, and can choose the wrong order."], "values": {"mean_charges_e": {"La": 1.32, "Ti": 0.99, "Ga": -0.82}, "mean_basin_volumes_Å3": {"La": 21.6, "Ti": 13.3, "Ga": 20.9}}, "structure": {"cell": {"a": 6.842, "c": 5.628}, "sites": [["La", "2a", 0, 0, 0], ["Ti", "4d", 0, 0.5, 0.25], ["Ga", "8h", 0.309, 0.309, 0]], "relaxed_in": "r²SCAN", "starting_structure": "a calculated one from the Alexandria database"}, "ground_state": {"method": "r²SCAN", "program": "our DFT code", "energy_above_hull_meV_per_atom": 102, "magnetic_order": "antiferromagnetic"}, "run_times": {"this_property": ["Our DFT code, r²SCAN single point with Bader charges (14 atoms, 360 k-points, spin-polarised): 72 s on 16 vCPUs (Intel Xeon)."]}}